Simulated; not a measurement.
{"material": "amorphous Zr₀.₈Ta₀.₂O₂.₁ on monolayer WSe₂", "family": "amorphous insulators on monolayer channels", "design": {"channel": "WSe2", "host": "Zr", "guest": "Ta", "share": 0.2, "nitrogen": 0}, "what": "one periodic stack of amorphous Zr₀.₈Ta₀.₂O₂.₁ and monolayer WSe₂, with two interfaces", "formula": "Ta8W12Zr32H8O88Se24", "method": "A stack is periodic, with one perfect trigonal prismatic sheet of 12 formula units between the two faces of a film of the insulator. The film was melted and quenched alone by the learned potential PET-MAD, with every mass set to 25 u, and four hydrogens on each face, which extra anions balance (two H₂O in an oxide). Restraints kept it within 21 Å, the anions apart, and each hydrogen on an anion near its face. That potential, with D3's dispersion, laid the sheet on the film and set the stack's height. Then r²SCAN+rVV10 relaxed its atoms for up to about eight steps at Γ, and r²SCAN at one other k-point lined up the sheet and the film's middle by the potentials at their atoms. The insulator's edges are medians over 6 cells of the glass alone, which PET-MAD quenched and r²SCAN relaxed. They are from PBE0 with 1/ε∞ of exact exchange, in one snapshot of PET-MAD's zero-point and 300 K vibrations. The sheet is cut from the 2H crystal, as r²SCAN+rVV10 relaxes that. Its edges are the free sheet's in HSE06, each moved as spin–orbit coupling moves r²SCAN's. The code is our DFT code, but for the crystal, the spin–orbit shifts and the glass's ε∞, which are VASP's.", "check_against_measurements": {"summary": "This method failed its check, against 20 barriers for holes by photoemission on MoS₂ and WS₂ of one or more layers. A change of insulator was 1.31 eV off (root mean square), where 0.5 was allowed and predicting no change gives 1.28. The values were 1.0 eV off, and the worst, one each of TiO₂ and ZnO, 2.5 eV. Three changes of channel on silica were 0.95 eV off, against 0.57. Six conduction edges by internal photoemission were from 0.4 eV too low to 1.4 eV too high. These figures are from before hydrogen was tethered to the anions in the melt. The channel's gap, which the barrier for electrons subtracts, is unchecked, as are the density, the permittivity and the bonds.", "properties": {}}, "caveats": ["The barriers rest on the dipoles of the film's faces, which the potential and the assumed amount of hydrogen set, and the standard errors leave that out. The potential feels no long-range field, and nothing keeps a film unpolarised. So a stack's barriers are for the film's middle, between faces whose own can differ by 2 eV. An insulator that is grown on a sheet may meet it quite differently, and its screening of the sheet's gap isn't included.", "A stack has a gap if r²SCAN gives it over 0.3 eV at its one k-point. The others are averaged in, and the mean is unsound if they are the majority.", "By our own rule, a cell is partly crystallised if its cations' strongest Bragg peak is over half a perfect crystal's. Glassy ones have 0.15 to 0.4 of it, and some lie between.", "The hybrid's gaps of these glasses can miss those of real films by about 2 eV either way. Silica's is 9.9 eV against a measured 8.9 (Afanas'ev and Stesmans, 2000).", "The quick quench leaves defects in some films, such as molecules of water, or silicon with under four anions."], "this_stack": {"electron_barrier_ev": 0.944, "hole_barrier_ev": 2.842, "r2scan_gap_at_one_k_point_ev": 2.306}, "mean_of_all_stacks": {"electron_barrier_ev": 0.844, "hole_barrier_ev": 2.943, "percent_with_a_gap": 100.0}, "partly_crystallised": false, "strongest_bragg_peak_of_the_cations": 0.237, "closest_pair_across_without_hydrogen": {"atoms": "Se–O", "angstrom": 3.1}, "hydrogens_on_no_anion": 0, "oxygens_with_two_or_more_hydrogens": 0, "quench_ps": 14.1, "structure_from_learned_potential": {"lattice_angstrom": [[11.424, 0.0, 0.0], [-5.712, 9.894, 0.0], [0.0, 0.0, 26.481]], "sites_fractional": [["W", 0.1863, 0.693, 0.0652], ["Se", 0.8529, 0.3593, 0.003], ["Se", 0.8532, 0.3594, 0.1283], ["W", 0.3535, 0.0272, 0.0647], ["Se", 0.0198, 0.693, 0.003], ["Se", 0.0205, 0.6929, 0.1285], ["W", 0.1865, 0.1926, 0.0652], ["Se", 0.8535, 0.8593, 0.003], ["Se", 0.8534, 0.8596, 0.1287], ["W", 0.3525, 0.5256, 0.065], ["Se", 0.0196, 0.1923, 0.0026], ["Se", 0.0206, 0.1931, 0.1284], ["W", 0.5212, 0.8605, 0.0649], ["Se", 0.1857, 0.5259, 0.0025], ["Se", 0.1863, 0.5262, 0.1278], ["W", 0.5199, 0.3594, 0.0652], ["Se", 0.1857, 0.0254, 0.0023], ["Se", 0.1874, 0.0268, 0.1282], ["W", 0.6874, 0.693, 0.0659], ["Se", 0.3531, 0.3591, 0.0023], ["Se", 0.3534, 0.3606, 0.1273], ["W", 0.8536, 0.0261, 0.0657], ["Se", 0.5208, 0.692, 0.0032], ["Se", 0.5188, 0.6929, 0.1279], ["W", 0.6862, 0.1926, 0.0655], ["Se", 0.3536, 0.8593, 0.0021], ["Se", 0.3544, 0.8612, 0.1266], ["W", 0.8533, 0.5265, 0.0657], ["Se", 0.5206, 0.1932, 0.0023], ["Se", 0.5193, 0.1929, 0.1281], ["W", 0.02, 0.8596, 0.0658], ["Se", 0.6872, 0.5267, 0.0029], ["Se", 0.6862, 0.5257, 0.1284], ["W", 0.0195, 0.3588, 0.0654], ["Se", 0.6879, 0.027, 0.0026], ["Se", 0.6862, 0.0256, 0.1283], ["O", 0.5804, 0.618, 0.5799], ["O", 0.7605, 0.0831, 0.6933], ["O", 0.545, 0.839, 0.6528], ["Zr", 0.7838, 0.7139, 0.5635], ["Zr", 0.7643, 0.9113, 0.6634], ["Zr", 0.1695, 0.4302, 0.5716], ["O", 0.0262, 0.9316, 0.3305], ["Zr", 0.867, 0.4376, 0.5783], ["O", 0.9563, 0.311, 0.4462], ["Zr", 0.908, 0.5784, 0.8275], ["O", 0.0929, 0.7581, 0.8417], ["Zr", 0.5087, 0.3061, 0.3715], ["O", 0.3335, 0.9247, 0.7109], ["O", 0.9857, 0.4593, 0.2632], ["Zr", 0.5228, 0.7696, 0.5722], ["O", 0.0038, 0.886, 0.5605], ["Zr", 0.7712, 0.2267, 0.7688], ["O", 0.4205, 0.1931, 0.5576], ["O", 0.7072, 0.0692, 0.4179], ["O", 0.3447, 0.5307, 0.2474], ["Zr", 0.4744, 0.698, 0.7246], ["O", 0.2755, 0.6591, 0.7197], ["O", 0.707, 0.0851, 0.8196], ["O", 0.1851, 0.4213, 0.497], ["O", 0.197, 0.8212, 0.6038], ["O", 0.9337, 0.0801, 0.6283], ["O", 0.6349, 0.4976, 0.4065], ["O", 0.6711, 0.4181, 0.5966], ["Zr", 0.2354, 0.2705, 0.4845], ["O", 0.7945, 0.8697, 0.3854], ["Zr", 0.1579, 0.0969, 0.3817], ["O", 0.1253, 0.9818, 0.6505], ["Ta", 0.3757, 0.0169, 0.4385], ["O", 0.0353, 0.6002, 0.6589], ["O", 0.6068, 0.1899, 0.7277], ["O", 0.8191, 0.0714, 0.5029], ["O", 0.5444, 0.1218, 0.6309], ["O", 0.5662, 0.8043, 0.4994], ["O", 0.4477, 0.9104, 0.5613], ["O", 0.9397, 0.0472, 0.2553], ["Zr", 0.0411, 0.8626, 0.4816], ["Zr", 0.2986, 0.3526, 0.6779], ["O", 0.5594, 0.851, 0.8965], ["O", 0.4211, 0.3919, 0.5055], ["Zr", 0.8095, 0.6909, 0.7233], ["O", 0.1199, 0.2092, 0.5493], ["O", 0.4995, 0.4802, 0.3254], ["Zr", 0.5436, 0.9017, 0.8278], ["O", 0.6906, 0.3162, 0.4261], ["Ta", 0.3316, 0.3966, 0.2881], ["Zr", 0.9247, 0.2432, 0.6571], ["O", 0.817, 0.6655, 0.7967], ["O", 0.5497, 0.7064, 0.406], ["Ta", 0.0871, 0.0044, 0.7171], ["Zr", 0.0725, 0.5207, 0.467], ["Zr", 0.0537, 0.3173, 0.381], ["O", 0.0953, 0.061, 0.463], ["O", 0.5472, 0.8937, 0.749], ["O", 0.2661, 0.939, 0.4983], ["Zr", 0.9406, 0.0387, 0.5511], ["O", 0.3594, 0.183, 0.4294], ["O", 0.7245, 0.7861, 0.2959], ["Ta", 0.7854, 0.5192, 0.4474], ["O", 0.3233, 0.4076, 0.604], ["O", 0.859, 0.432, 0.4973], ["O", 0.9125, 0.6388, 0.5859], ["Zr", 0.3669, 0.6926, 0.4069], ["O", 0.8258, 0.6267, 0.3327], ["Zr", 0.5185, 0.9969, 0.6912], ["Zr", 0.8777, 0.4742, 0.3267], ["O", 0.1711, 0.9212, 0.4063], ["O", 0.7046, 0.223, 0.5499], ["O", 0.1718, 0.9793, 0.7733], ["O", 0.5027, 0.7024, 0.8035], ["Zr", 0.0149, 0.7663, 0.3611], ["O", 0.0809, 0.5478, 0.5517], ["O", 0.3176, 0.2248, 0.3346], ["O", 0.0641, 0.7003, 0.4899], ["Ta", 0.8466, 0.9654, 0.3172], ["O", 0.0213, 0.7843, 0.7093], ["O", 0.3505, 0.6884, 0.3317], ["Zr", 0.488, 0.4019, 0.5745], ["Ta", 0.0925, 0.5318, 0.7091], ["O", 0.1723, 0.3869, 0.3138], ["O", 0.8112, 0.3349, 0.6476], ["O", 0.8118, 0.3835, 0.8083], ["O", 0.4507, 0.3197, 0.6561], ["O", 0.8411, 0.8539, 0.4975], ["Ta", 0.0371, 0.7854, 0.6333], ["Zr", 0.7187, 0.9015, 0.4533], ["O", 0.3965, 0.879, 0.4101], ["O", 0.938, 0.5348, 0.4032], ["O", 0.8465, 0.7723, 0.6424], ["O", 0.8805, 0.302, 0.3465], ["O", 0.9913, 0.1199, 0.3611], ["O", 0.2561, 0.7293, 0.2289], ["O", 0.3245, 0.6414, 0.5764], ["O", 0.7245, 0.0321, 0.3136], ["Zr", 0.2159, 0.8284, 0.7719], ["Zr", 0.763, 0.2171, 0.4756], ["Zr", 0.682, 0.153, 0.3552], ["O", 0.2033, 0.2898, 0.4105], ["Ta", 0.5148, 0.1031, 0.5589], ["Zr", 0.6656, 0.6657, 0.3569], ["O", 0.1355, 0.4092, 0.662], ["O", 0.3946, 0.497, 0.7244], ["O", 0.3658, 0.8866, 0.8199], ["O", 0.6705, 0.3296, 0.3242], ["Zr", 0.2093, 0.5975, 0.2833], ["O", 0.5322, 0.0921, 0.4816], ["O", 0.7421, 0.8793, 0.5852], ["O", 0.155, 0.1922, 0.7147], ["O", 0.9588, 0.3411, 0.7306], ["O", 0.3007, 0.2654, 0.2368], ["O", 0.8982, 0.7227, 0.4277], ["O", 0.7312, 0.5006, 0.7059], ["O", 0.7352, 0.5734, 0.5064], ["O", 0.9609, 0.3126, 0.5836], ["O", 0.8636, 0.549, 0.8999], ["O", 0.1698, 0.5201, 0.3997], ["O", 0.0566, 0.6071, 0.7682], ["O", 0.659, 0.73, 0.707], ["Zr", 0.6312, 0.3298, 0.6689], ["O", 0.4887, 0.1135, 0.3713], ["O", 0.2736, 0.6771, 0.4753], ["Zr", 0.2402, 0.7566, 0.5397], ["O", 0.0776, 0.6588, 0.321], ["O", 0.9004, 0.9329, 0.7246], ["H", 0.3477, 0.7866, 0.2181], ["H", 0.0246, 0.0572, 0.2449], ["H", 0.3006, 0.1869, 0.2502], ["H", 0.9578, 0.3683, 0.2526], ["H", 0.1132, 0.8187, 0.8697], ["H", 0.8311, 0.4697, 0.9206], ["H", 0.4879, 0.6273, 0.8241], ["H", 0.5633, 0.8043, 0.926]]}, "structure_after_r2scan": {"lattice_angstrom": [[11.424, 0.0, 0.0], [-5.712, 9.894, 0.0], [0.0, 0.0, 26.481]], "sites_fractional": [["W", 0.2171, 0.7293, 0.0719], ["Se", 0.8837, 0.3958, 0.0094], ["Se", 0.8838, 0.3957, 0.1348], ["W", 0.3845, 0.0639, 0.0716], ["Se", 0.0507, 0.7297, 0.0088], ["Se", 0.0512, 0.7295, 0.1354], ["W", 0.2178, 0.2297, 0.0722], ["Se", 0.8839, 0.8961, 0.0093], ["Se", 0.8846, 0.8963, 0.1356], ["W", 0.3835, 0.5626, 0.072], ["Se", 0.0509, 0.229, 0.0091], ["Se", 0.0516, 0.2302, 0.1355], ["W", 0.5521, 0.8971, 0.0719], ["Se", 0.2173, 0.563, 0.0087], ["Se", 0.2168, 0.5625, 0.1348], ["W", 0.5513, 0.3968, 0.0721], ["Se", 0.2169, 0.0628, 0.0089], ["Se", 0.2176, 0.0625, 0.1349], ["W", 0.718, 0.7296, 0.0727], ["Se", 0.3842, 0.3962, 0.009], ["Se", 0.3849, 0.3974, 0.1348], ["W", 0.8843, 0.0631, 0.0724], ["Se", 0.5516, 0.729, 0.0099], ["Se", 0.5502, 0.7295, 0.1354], ["W", 0.7167, 0.2285, 0.072], ["Se", 0.3845, 0.8964, 0.0087], ["Se", 0.3853, 0.8977, 0.1339], ["W", 0.8842, 0.5636, 0.0722], ["Se", 0.5512, 0.2303, 0.0087], ["Se", 0.5506, 0.2296, 0.1351], ["W", 0.0507, 0.8957, 0.0722], ["Se", 0.7175, 0.5637, 0.0093], ["Se", 0.7177, 0.5628, 0.1357], ["W", 0.0513, 0.3961, 0.0719], ["Se", 0.7184, 0.063, 0.0088], ["Se", 0.7177, 0.0629, 0.1355], ["O", 0.5707, 0.6075, 0.5776], ["O", 0.7484, 0.0707, 0.6897], ["O", 0.5345, 0.826, 0.651], ["Zr", 0.7742, 0.7034, 0.5613], ["Zr", 0.754, 0.8994, 0.6619], ["Zr", 0.1601, 0.4191, 0.5692], ["O", 0.0189, 0.9205, 0.33], ["Zr", 0.8581, 0.4279, 0.5765], ["O", 0.9469, 0.2998, 0.445], ["Zr", 0.8977, 0.5677, 0.8275], ["O", 0.0899, 0.7382, 0.8398], ["Zr", 0.503, 0.2967, 0.3697], ["O", 0.3244, 0.9141, 0.7081], ["O", 0.9829, 0.4501, 0.2617], ["Zr", 0.5142, 0.7597, 0.5695], ["O", 0.9933, 0.8756, 0.5589], ["Zr", 0.7616, 0.2179, 0.7674], ["O", 0.4079, 0.1827, 0.5548], ["O", 0.6995, 0.0592, 0.4159], ["O", 0.3349, 0.5218, 0.2456], ["Zr", 0.4637, 0.6878, 0.7222], ["O", 0.2621, 0.6501, 0.7196], ["O", 0.698, 0.0736, 0.8164], ["O", 0.1781, 0.4102, 0.4952], ["O", 0.1864, 0.8128, 0.601], ["O", 0.9246, 0.0687, 0.6266], ["O", 0.6284, 0.4894, 0.4038], ["O", 0.6622, 0.4091, 0.5942], ["Zr", 0.2293, 0.2581, 0.4826], ["O", 0.788, 0.8611, 0.3823], ["Zr", 0.1535, 0.0877, 0.3794], ["O", 0.1141, 0.9708, 0.6489], ["Ta", 0.3679, 0.0041, 0.4353], ["O", 0.0265, 0.5898, 0.6559], ["O", 0.5979, 0.1804, 0.7251], ["O", 0.8086, 0.06, 0.501], ["O", 0.5317, 0.1114, 0.6284], ["O", 0.5563, 0.7934, 0.4964], ["O", 0.4387, 0.8993, 0.5592], ["O", 0.9422, 0.0454, 0.2545], ["Zr", 0.0326, 0.8525, 0.4803], ["Zr", 0.2868, 0.3393, 0.6756], ["O", 0.5454, 0.8432, 0.8952], ["O", 0.4151, 0.3848, 0.5031], ["Zr", 0.7999, 0.6798, 0.7221], ["O", 0.1098, 0.1965, 0.5466], ["O", 0.4921, 0.4727, 0.3228], ["Zr", 0.5338, 0.8908, 0.8257], ["O", 0.6826, 0.3082, 0.4249], ["Ta", 0.3221, 0.3875, 0.2862], ["Zr", 0.9141, 0.2315, 0.6544], ["O", 0.8101, 0.6568, 0.795], ["O", 0.5468, 0.6971, 0.4042], ["Ta", 0.0774, 0.9915, 0.7159], ["Zr", 0.0626, 0.5099, 0.4652], ["Zr", 0.0462, 0.3071, 0.3801], ["O", 0.0891, 0.0488, 0.4595], ["O", 0.537, 0.8826, 0.7464], ["O", 0.2593, 0.9284, 0.4961], ["Zr", 0.9294, 0.0279, 0.5497], ["O", 0.352, 0.1726, 0.4274], ["O", 0.7256, 0.7778, 0.2924], ["Ta", 0.777, 0.5087, 0.4452], ["O", 0.3128, 0.3955, 0.6015], ["O", 0.8493, 0.4213, 0.4958], ["O", 0.9024, 0.6284, 0.5838], ["Zr", 0.3616, 0.6792, 0.407], ["O", 0.8198, 0.6153, 0.3315], ["Zr", 0.5095, 0.9873, 0.6886], ["Zr", 0.871, 0.4628, 0.3241], ["O", 0.1694, 0.9109, 0.4033], ["O", 0.6923, 0.2115, 0.5483], ["O", 0.1608, 0.9626, 0.7714], ["O", 0.4909, 0.6909, 0.8013], ["Zr", 0.0091, 0.7552, 0.3601], ["O", 0.0716, 0.5366, 0.5497], ["O", 0.3132, 0.2168, 0.3325], ["O", 0.0546, 0.6904, 0.4889], ["Ta", 0.8462, 0.9569, 0.3143], ["O", 0.0114, 0.7721, 0.7068], ["O", 0.3433, 0.675, 0.3323], ["Zr", 0.4791, 0.3927, 0.5723], ["Ta", 0.0807, 0.5196, 0.7067], ["O", 0.1677, 0.3803, 0.3142], ["O", 0.8016, 0.3247, 0.6454], ["O", 0.8023, 0.3728, 0.8074], ["O", 0.4419, 0.311, 0.6543], ["O", 0.8323, 0.8442, 0.4957], ["Ta", 0.0269, 0.7747, 0.6313], ["Zr", 0.71, 0.8904, 0.45], ["O", 0.3943, 0.8674, 0.4091], ["O", 0.9309, 0.5247, 0.4023], ["O", 0.8362, 0.7609, 0.6405], ["O", 0.8725, 0.292, 0.3454], ["O", 0.9868, 0.1111, 0.3596], ["O", 0.2601, 0.7416, 0.2345], ["O", 0.3156, 0.6307, 0.574], ["O", 0.7203, 0.0205, 0.3123], ["Zr", 0.206, 0.8122, 0.7688], ["Zr", 0.7533, 0.2056, 0.4746], ["Zr", 0.6744, 0.1397, 0.3524], ["O", 0.1962, 0.2793, 0.4094], ["Ta", 0.5016, 0.0918, 0.5562], ["Zr", 0.659, 0.6563, 0.3531], ["O", 0.1247, 0.3962, 0.6593], ["O", 0.3808, 0.4868, 0.7208], ["O", 0.357, 0.8762, 0.8162], ["O", 0.6626, 0.3176, 0.3225], ["Zr", 0.2057, 0.593, 0.2815], ["O", 0.524, 0.0817, 0.4796], ["O", 0.7313, 0.8684, 0.5835], ["O", 0.1474, 0.1795, 0.7145], ["O", 0.9476, 0.3283, 0.728], ["O", 0.2674, 0.2479, 0.236], ["O", 0.8923, 0.7145, 0.4261], ["O", 0.7225, 0.4895, 0.7042], ["O", 0.7272, 0.5642, 0.504], ["O", 0.9503, 0.3, 0.5811], ["O", 0.8536, 0.5468, 0.8991], ["O", 0.162, 0.5085, 0.3993], ["O", 0.0386, 0.5919, 0.7643], ["O", 0.6492, 0.7192, 0.7058], ["Zr", 0.6217, 0.3197, 0.6667], ["O", 0.482, 0.1031, 0.3704], ["O", 0.2633, 0.6665, 0.4738], ["Zr", 0.2313, 0.7458, 0.5381], ["O", 0.0695, 0.6452, 0.3204], ["O", 0.8904, 0.9206, 0.7229], ["H", 0.3481, 0.8104, 0.2229], ["H", 0.0332, 0.0937, 0.2417], ["H", 0.2783, 0.1724, 0.2457], ["H", 0.9561, 0.361, 0.2489], ["H", 0.1169, 0.7928, 0.8698], ["H", 0.8478, 0.4925, 0.9277], ["H", 0.4775, 0.6171, 0.8225], ["H", 0.5555, 0.7987, 0.9242]]}, "definitions": "The barrier for holes is the channel's valence edge less the insulator's, and that for electrons is the insulator's conduction edge less the channel's. By our own rule, the glass's valence edge passes over one filled level for every 20 anions, which in oxides usually puts it 0.2 to 0.7 eV under the highest, and with nitrogen can put it further. Its conduction edge passes over up to as many empty levels that are spread over fewer than ten atoms.", "run_times": ["r²SCAN and HSE06 on the channel in our DFT code, 2 runs (3 to 12 atoms): 24 to 45 s each on 16 vCPUs (AMD EPYC, Intel Xeon).", "melt, quench and vibrations of the glass with PET-MAD, 6 runs (93 atoms): 1,764 to 1,951 s each on 4 vCPUs (AMD EPYC).", "r²SCAN relaxation of the glass in our DFT code, 6 runs (93 atoms): 109 to 373 s each on 16 vCPUs (AMD EPYC, Intel Xeon).", "levels of the glass in our DFT code, once with HSE06 and twice with dielectric-dependent PBE0, 6 runs (93 atoms): 173 to 375 s each on 16 vCPUs (AMD EPYC).", "melt and quench of the film with PET-MAD, 16 runs (136 atoms): 1,748 to 2,314 s each on 4 vCPUs (AMD EPYC).", "relaxation of the sheet on the film with PET-MAD and D3, 16 runs (172 atoms): 433 to 1,012 s each on 4 vCPUs (AMD EPYC).", "r²SCAN+rVV10 relaxation of the stack in our DFT code, 16 runs (172 atoms): 80 to 228 s each on 16 vCPUs (AMD EPYC, Intel Xeon)."]}